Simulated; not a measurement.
{"formula": "YInBi2", "space_group": "P4/mmm", "property": "Bader charges", "method": {"name": "r²SCAN+rVV10, with Bader's analysis of the density", "program": "our DFT code", "known_error": "In our tests on over 100 crystals, our DFT code's and VASP's mean charges of an element differed by 0.01 e in the median, and by about 0.3 e at most, in perchlorates, where our DFT code's match a calculation with all the electrons."}, "notes": ["A Bader charge is not an oxidation state: in a salt it's usually smaller, and in an alloy it also counts how the atoms share the space.", "Our own script averages the atoms' charges, and gives any maximum of the density on a bond between two like atoms of a non-metal or metalloid to those atoms.", "Electrons between the atoms, as in an electride, count as an atom's unless the density has a maximum there.", "The values leave out spin–orbit coupling."], "structure": {"cell": {"a": 5.145, "c": 4.212}, "sites": [["Y", "1a", 0, 0, 0], ["In", "1c", 0.5, 0.5, 0], ["Bi", "2e", 0, 0.5, 0.5]], "relaxed_in": "r²SCAN+rVV10", "starting_structure": "a calculated one from the Alexandria database"}, "values": {"mean_charges_e": {"Y": 1.59, "In": -0.06, "Bi": -0.76}, "mean_basin_volumes_Å3": {"Y": 17.8, "In": 26.2, "Bi": 33.8}}, "ground_state": {"method": "r²SCAN+rVV10", "program": "our DFT code", "energy_above_hull_meV_per_atom": 150, "magnetic_order": "none"}, "run_times": {"this_property": ["Our DFT code, r²SCAN+rVV10 single point with Bader charges (4 atoms, 1,936 k-points): 22 s on 4 vCPUs (Intel Xeon)."]}}